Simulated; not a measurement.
{"formula": "Pd8AgSb2", "space_group": "Immm", "property": "Bader charges", "method": {"name": "r²SCAN, with Bader's analysis of the density", "program": "our DFT code", "known_error": "In our tests on over 100 crystals, our DFT code's and VASP's mean charges of an element differed by 0.01 e in the median, and by about 0.3 e at most, in perchlorates, where our DFT code's match a calculation with all the electrons."}, "notes": ["Sites are numbered by element in the order of the structure's list, and are given only where an element's atoms differ by 0.05 e or more.", "A Bader charge is not an oxidation state: in a salt it's usually smaller, and in an alloy it also counts how the atoms share the space.", "Our own script averages the atoms' charges, and gives any maximum of the density on a bond between two like atoms of a non-metal or metalloid to those atoms.", "Electrons between the atoms, as in an electride, count as an atom's unless the density has a maximum there.", "The values leave out spin–orbit coupling."], "structure": {"cell": {"a": 4.168, "b": 7.326, "c": 11.969}, "sites": [["Pd", "4g", 0, 0.294, 0], ["Pd", "4i", 0, 0, 0.1506], ["Pd", "8l", 0, 0.2286, 0.3391], ["Ag", "2b", 0, 0.5, 0.5], ["Sb", "4j", 0.5, 0, 0.315]], "relaxed_in": "r²SCAN", "starting_structure": "a calculated one from the Alexandria database"}, "values": {"mean_charges_e": {"Pd": -0.18, "Ag": 0.1, "Sb": 0.68}, "charges_of_unlike_sites_e": {"Pd1": -0.18, "Pd2": -0.15, "Pd3": -0.2}, "mean_basin_volumes_Å3": {"Pd": 16.7, "Ag": 15.4, "Sb": 16.8}}, "ground_state": {"method": "r²SCAN", "program": "our DFT code", "energy_above_hull_meV_per_atom": 11, "magnetic_order": "none"}, "run_times": {"this_property": ["Our DFT code, r²SCAN single point with Bader charges (11 atoms, 540 k-points): 44 s on 4 vCPUs (AMD EPYC)."]}}